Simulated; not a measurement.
{"formula": "Ca2Pt2In3Sn", "space_group": "Cm", "property": "electric field gradients and quadrupole couplings", "method": {"name": "r²SCAN", "program": "dft", "known_error": "These runs use's own PAW data, which differ from the ground state's."}, "notes": ["The gradients are for atoms at rest. Vzz is the tensor's principal value of largest size. A coupling is the size of eQVzz/h, for the isotope's tabulated quadrupole moment Q (Stone, IAEA, INDC(NDS)-0833, 2021). A site's number counts its element's sites in the structure's order.", "Spin–orbit coupling is left out, which can move the gradients at and beside Pt, In and Sn. In our tests it moved some heavy elements' by next to nothing, and Bi's in Bi₂Se₃ by over half."], "caution": "Some of these results are doubtful; see the notes after them.", "structure": {"cell": {"a": 10.645, "b": 4.44, "c": 7.666, "beta": 90.36}, "sites": [["Ca", "2a", 0, 0, 0], ["Ca", "2a", 0.1383, 0, 0.5001], ["Pt", "2a", 0.2817, 0, 0.9941], ["Pt", "2a", 0.8557, 0, 0.5029], ["In", "2a", 0.4246, 0, 0.2983], ["In", "2a", 0.4296, 0, 0.6973], ["In", "2a", 0.7123, 0, 0.2], ["Sn", "2a", 0.713, 0, 0.8001]], "relaxed_in": "r²SCAN", "starting_structure": "a calculated one from the Open Quantum Materials Database"}, "values": {"sites": {"Ca1": {"Vzz_1e21_V_per_m2": 3.16, "asymmetry": 0.86, "isotope": "43Ca", "quadrupole_coupling_size_MHz": 3.12, "highest_NQR_line_MHz": 0.614}, "Ca2": {"Vzz_1e21_V_per_m2": -3.11, "asymmetry": 0.96, "isotope": "43Ca", "quadrupole_coupling_size_MHz": 3.07, "highest_NQR_line_MHz": 0.593}, "Pt1": {"Vzz_1e21_V_per_m2": -10.2, "asymmetry": 0.47, "Vzz_axis": "along b"}, "Pt2": {"Vzz_1e21_V_per_m2": -6.21, "asymmetry": 0.57, "Vzz_axis": "along b"}, "In1": {"Vzz_1e21_V_per_m2": 7.67, "asymmetry": 0.61, "isotope": "115In", "quadrupole_coupling_size_MHz": 143, "highest_NQR_line_MHz": 23.1}, "In2": {"Vzz_1e21_V_per_m2": 9.71, "asymmetry": 0.32, "isotope": "115In", "quadrupole_coupling_size_MHz": 181, "highest_NQR_line_MHz": 29.9}, "In3": {"Vzz_1e21_V_per_m2": 6.82, "asymmetry": 0.11, "isotope": "115In", "quadrupole_coupling_size_MHz": 127, "highest_NQR_line_MHz": 21.2}, "Sn": {"Vzz_1e21_V_per_m2": 11.5, "asymmetry": 0.28}}}, "ground_state": {"method": "r²SCAN", "program": "dft", "energy_above_hull_meV_per_atom": 0, "magnetic_order": "none"}, "notes_on_the_results": {"notes": ["By Löwdin's projections in the DFT code, Pt1's d orbitals hold 9.09 electrons, and dxy + dx²−y² − (dxz + dyz)/2 − dz² is +0.01, with z along the axis of Vzz; Pt2's d orbitals hold 9.11 electrons, and dxy + dx²−y² − (dxz + dyz)/2 − dz² is −0.03, with z along the axis of Vzz. These counts move charge from anions to cations, so they compare only between sites with like neighbours, and to about 0.03 electron. A positive imbalance makes Vzz more positive, but uneven p orbitals, which aren't counted, often outweigh it.", "The gradient at Pt1 and Pt2 is what is left of large parts that cancel.", "At Ca1, Ca2, In1, In2, In3 and Sn, a coarser mesh of k-points may change the gradient by up to a quarter, or by 0.04 × 10²¹ V/m² where it is small.", "We haven't compared a gradient at Pt1 and Pt2 with measurement, so the known error doesn't cover it.", "Where the asymmetry is near 1, Vzz's sign and axis say little."]}, "run_times": {"this_property": ["r²SCAN single point with electric field gradients (8 atoms, 2,240 k-points): 78 s on 16 vCPUs (Intel Xeon).", "r²SCAN single point with electric field gradients on a coarser k-mesh as a check (8 atoms, 980 k-points): 1.7 min on 4 vCPUs (Intel Xeon).", "r²SCAN single point (8 atoms, 540 k-points): 24 s on 16 vCPUs (AMD EPYC).", "Together these used 34 vCPU-minutes."]}}